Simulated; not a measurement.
{"formula": "Co2Si3", "space_group": "P-4c2", "property": "a calculation that gave no result", "of": {"calculation": "a slab", "settings": {"faces": 3, "most_electrons": 2100, "hybrid_electrons": 1200, "states": true, "thickness": 12, "hybrid": false}, "face": "(1 0 0)", "cut": "2 of 2"}, "method": {"name": "a slab, for the crystal as relaxed in r²SCAN", "program": "dft"}, "notes": ["Those differ slightly, which adds to the error of any difference between the runs, and can by itself fail a check.", "The remaining notes are on the crystal's structure and ground state.", "A real form can lie above another if it is made at high pressure or temperature. DFT can also misrank two forms, as r²SCAN puts rutile above anatase, and hcp Co above bcc.", "r²SCAN puts the magnetic metals Cr, Fe and Co too low in energy beside many of their compounds, so one that has been made can seem unstable, most of all where that element is among its competing phases."], "caution": "The crystal's structure or ground state is in some doubt; see the notes after the results.", "structure": {"cell": {"a": 5.349, "c": 8.336}, "sites": [["Co", "2a", 0, 0, 0.25], ["Co", "2d", 0.5, 0.5, 0], ["Co", "4i", 0, 0.5, 0.1304], ["Si", "4e", 0.3276, 0.3276, 0.25], ["Si", "8j", 0.152, 0.3007, 0.9057]], "relaxed_in": "r²SCAN", "starting_structure": "a calculated one from the Materials Project"}, "ground_state": {"method": "r²SCAN", "program": "dft", "energy_above_hull_meV_per_atom": 264, "magnetic_order": "ferromagnetic"}, "notes_on_the_results": {"notes": ["The slab of (1 0 0) gave no values. A run needed more time or memory than it was given.", "The remaining notes are on the crystal's structure and ground state.", "Another structure of this formula, one from OQMD in space group P-3m1, lies 204 meV per atom below the crystal.", "DFT often gives a metal weak moments that the real one lacks, so this one's may not be real."]}, "run_times": {"this_calculation": ["The learned potential PET-OMat, first guess at the structure, which DFT may not use (20 atoms): 11 s on 4 vCPUs (AMD EPYC).", "The learned potential PET-OMat, screening and relaxations of candidate slabs, 5 runs: from 2.6 min (at most 96 atoms, 1 face) to 8.7 min (at most 96 atoms, 7 faces) on 16 vCPUs (AMD EPYC), summing to 28 min.", "r²SCAN relaxation in a fixed cell, 4 runs (spin-polarised, cell with vacuum): from 3.8 min (80 atoms, 25 k-points, 9 steps) to 7.4 min (40 atoms, 49 k-points, 18 steps) on 16 vCPUs (AMD EPYC), summing to 22 min.", "r²SCAN single point, 2 runs (spin-polarised, cell with vacuum): 25 min (40 atoms, 121 k-points) and 69 min (80 atoms, 44 k-points) on 16 vCPUs (AMD EPYC).", "r²SCAN single point, 6 runs (spin-polarised): from 55 s (20 atoms, 968 k-points) to 9.4 min (80 atoms, 44 k-points, cell with vacuum) on 16 vCPUs (AMD EPYC), summing to 18 min.", "r²SCAN single point (80 atoms, 64 k-points, spin-polarised, cell with vacuum): 2.7 min on 32 vCPUs (AMD EPYC).", "r²SCAN relaxation in a fixed cell, 2 runs (spin-polarised, cell with vacuum): 35 min (40 atoms, 35 k-points, 8 steps) and 1.8 h (80 atoms, 21 k-points, 9 steps) on 16 vCPUs (AMD EPYC).", "r²SCAN relaxation in a fixed cell, with its SCF unconverged, 2 runs (80 atoms, 20 k-points, spin-polarised, cell with vacuum): 73 min to 1.8 h each on 16 vCPUs (AMD EPYC).", "r²SCAN relaxation in a fixed cell, out of memory (80 atoms, 20 k-points, spin-polarised, cell with vacuum): 22 s on 32 vCPUs (AMD EPYC).", "Together these used 131 vCPU-hours."]}}